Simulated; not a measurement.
{"film": "amorphous InGaZnO₄ of low density (4.75 g/cm³)", "defect": "one added H", "method": "Plane-wave PAW DFT in VASP 6.6.1, with the potentials In_d, Ga_d_GW, Zn, O and H, at 450 eV, in a periodic amorphous cell of about 72 metal atoms, made self-consistent at the one k-point (¼, ¼, ¼). Each run begins with a rough one in PBEsol, which in a charged cell gives a BRMIX warning, as it starts from neutral atoms. Every run is a single point at a structure that r²SCAN relaxed in our DFT code, in a cell that a learned potential had quenched. A defect's structure is a minimum from a search about one site. It needn't be the lowest there, nor its charge the stable one. The cell has one defect for about 100 O, and a uniform background cancels any charge. Its O are matched to the perfect film's by the least movement, which also names any vacant site, and a distance from the defect is from the nearest of that site and its H. r²SCAN and LAK are meta-GGAs, and HSE06 is a screened hybrid. A shift is a core electron's binding energy, as XPS sees it, less its element's mean in the perfect cell. An initial-state shift has no hole, and is that of the depth of r²SCAN's 1s level, for the metals too. A shift with the hole comes from the cost in total energy of taking an electron from one atom's O 1s, In 3d, Ga 2p or Zn 2p shell and out of the cell, while the valence electrons relax, without spin, and the atoms and the other core electrons are held. That cost less the 1s level's depth is set against its mean over eight O, or two atoms of that metal, drawn at random from the perfect cell, and the difference is added to the initial-state shift. A defect's cell is aligned with the perfect one on the levels of the half of the atoms that lie furthest from the defect. The atoms described are any hydroxyl's O, the nearest metal to any H on metal and, where electrons are trapped, the nearby metal or pair of metals whose spheres gain most s electrons in r²SCAN. Beside an H, those must also match the metals that hold the electrons in our DFT code. If that leaves no O or no metal, the most changed one is added, which is that within 4 Å whose 1s level the defect moves most, up or down. In, Ga and Zn count as bonded to O within 2.65, 2.35 and 2.5 Å, and to H within 2.45, 2.2 and 2.25, and H to O within 1.3.", "film's_making": "The film is modelled by 8 cubic, periodic and stoichiometric cells of 168 atoms, with no surface and no hydrogen of their own. A learned potential cooled each from a melt, at 10 K/ps from 1,900 to 700 K, in a swollen box that it then released, which left it less dense, with wider voids. r²SCAN relaxed the cells to zero pressure, though a cube keeps a shear stress of about 1 GPa, and aged them: it put a vacancy (neutral, and +2) or a proton at each O, or a hydride beside each metal atom, relaxed, undid that and relaxed again, and kept any form that was over 0.04 eV lower with no O–O or metal–metal bond. A wider search can still find lower ones. A sputtered or ALD film isn't made so, and its structure may differ.", "known_errors": "An initial-state shift can have the wrong sign beside a defect: in our first 450 or so defects, r²SCAN's hole added 0.4 to 1.0 eV at a hydroxyl, and took 0.3 to 1.0 eV from a metal with trapped electrons, 0.2 ± 0.1 from a hydride's metal and 0.1 ± 0.2 from an O beside a vacancy. Beside a charged defect that was alone, with no free carriers, the shifts would be roughly 0.2 eV higher for each positive charge and lower for each negative one, which can be 100% of them, and that isn't added. The few drawn atoms leave the zero of the shifts with a hole unsure by about 0.04 eV, or 8% of a shift of 0.5 eV. In five defects' cells, a cutoff of 600 eV or four k-points moved r²SCAN's shifts by at most 0.01 eV, or 2% of their mean size. Between gases, such shifts were within about 5% of those of PySCF with all electrons, though each metal had only two or three gases. No larger cell was tried, and no second code has repeated a film.", "lab_check": "Against hydroxyls' measured O 1s shifts in eight crystalline hydroxides and oxyhydroxides, r²SCAN's were 14% (0.16 eV) off on average, mostly too small, which passes our bar of 25%. LAK's and HSE06's were 12% off. In amorphous InGaZnO₄, ZnGa₂O₄ and ZnAl₂O₄, seven separations of O 1s from a metal's line, less the same in that metal's own oxide, were 92% (0.23 eV) off in r²SCAN, which misses that bar, though the sources themselves scatter by 0.1 to 0.3 eV. The shifts of metal–metal bonds in GaSe and InSe had the right sign and were 33% too small, but are too few for a test. No shift at a vacancy or a hydride was checked.", "series": "XPS shifts: added H atoms in amorphous InGaZnO₄ of low density (4.75 g/cm³)", "cell": {"name": "cell 7, site 130", "atoms_with_no_defect": "In24 Ga24 Zn24 O96", "side_Å": 13.74, "film's_density_g/cm³": 4.75}, "charge": "−1", "hydrogen_is": "a hydroxyl", "atoms_within_4_Å_of_the_defect_or_described_below,_by_their_numbers_in_this_cell,_xyz_in_Å": "H 168: 0.00 0.00 0.00; O 107: 0.70 -0.30 -0.65; O 96: -1.17 -0.06 1.07; Ga 26: 0.39 -2.13 -0.97; Zn 60: -0.54 -1.70 1.98; In 20: 2.60 0.70 -0.54; In 10: -2.80 -0.57 -0.57; O 165: -1.42 -2.35 -1.08; Ga 34: -1.54 1.39 2.09; O 130: 2.41 1.18 1.54; O 146: -2.10 0.32 -2.47; Ga 39: 1.51 0.43 2.94; O 108: 1.21 -3.07 0.48; O 85: 1.03 -1.31 2.95; O 87: 0.06 1.62 3.15; O 95: -1.46 3.03 1.16; O 140: 3.44 -1.26 -0.55; O 121: 1.41 -2.59 -2.42; O 79: 2.91 0.59 -2.61; O 102: -1.90 -2.96 1.85", "about_this_form": ["In r²SCAN this form's highest filled level lies over the conduction edge or within 0.3 eV of it, so in a larger cell the band may take its electrons.", "Its H is bonded as at charge +1, and metals nearby trap the two further electrons. Except in Ga-rich films with no In, such forms nearly always lie over their site's form at +1 in HSE06, even with the Fermi level at the conduction edge."], "atoms": [{"line": "O 1s of atom 107", "is": "a hydroxyl's O", "neighbours_(and_how_many_O_each_metal_has)": "Ga at 1.88 Å (4 O), In at 2.14 Å (5 O); H at 1.002 Å", "from_the_defect_Å": 1.0, "in_the_perfect_film": "Ga at 1.88 Å (4 O), In at 2.07 Å (4 O), In at 2.11 Å (5 O)", "moved_from_there_Å": 0.09, "initial-state_shift_in_r²SCAN_eV": 0.07, "of_which_the_change_from_the_perfect_film_eV": 0.37, "shift_with_the_hole_eV": {"r²SCAN": 0.67, "LAK": 0.76, "HSE06": 0.65}}, {"line": "In 3d of atom 10", "is": "a metal with a share of the trapped electrons", "neighbours": "O at 2.21, 2.31 and 2.37 Å; nearest metal In at 3.52 Å", "from_the_defect_Å": 2.91, "in_the_perfect_film": "O at 1.99, 2.03, 2.07 and 2.14 Å; nearest metal Ga at 2.89 Å", "moved_from_there_Å": 1.51, "s_electrons_gained_in_r²SCAN": 0.31, "initial-state_shift_in_r²SCAN_eV": -0.54, "of_which_the_change_from_the_perfect_film_eV": -0.93, "shift_with_the_hole_eV": {"r²SCAN": -1.17, "LAK": -1.05, "HSE06": -1.33}}], "other_atoms_within_4_Å": {"columns": "the atom (and its neighbours), its distance from the defect in Å, its initial-state shift in r²SCAN, and the change in that from the perfect film, in eV", "rows": ["O 96 (InGaZn) 1.59 -0.33 -0.58", "Ga 26 (4 O) 2.37 -0.16 -0.01", "Zn 60 (3 O) 2.67 0.23 -0.28", "In 20 (5 O) 2.74 -0.26 0.07", "O 165 (In2Ga) 2.95 -0.27 -0.36", "Ga 34 (4 O) 2.95 -0.04 -0.19", "O 130 (In2Ga) 3.09 -0.12 0.00", "O 146 (In2Zn) 3.25 -0.85 -1.08", "Ga 39 (4 O) 3.33 -0.07 -0.04", "O 108 (Ga2Zn) 3.34 0.12 -0.02", "O 85 (InGaZn) 3.39 0.06 -0.12", "O 87 (Ga3) 3.54 0.61 -0.14", "O 95 (Ga2Zn) 3.56 0.32 -0.17", "O 140 (In2Ga) 3.71 -0.48 -0.01", "O 121 (InGaZn) 3.81 -0.19 0.04", "O 79 (In2Zn) 3.95 -0.94 0.03", "O 102 (GaZn2) 3.97 -0.25 -0.08"]}, "initial-state_shifts_in_r²SCAN_of_the_cell's_95_O_other_than_a_hydroxyl's": {"mean_change_from_the_perfect_film_of_the_12_within_4_Å_eV": -0.21, "greatest_eV": {"here": 0.85, "at_the_same_sites_in_the_perfect_film": 0.76}, "number_over_+0.8_eV": {"here": 1, "at_the_same_sites_in_the_perfect_film": 0}}, "rough_addition_to_the_shifts_beside_the_defect_if_it_were_alone,_with_no_background_or_free_carriers,_as_a_point_charge_in_the_film's_calculated_static_permittivity_eV": -0.31, "mean_seconds_for_one_hole_on_16_vCPUs,_with_the_last_two_starting_from_r²SCAN's_orbitals": {"the start in PBEsol": 314, "r²SCAN": 505, "LAK": 560, "HSE06": 2746}, "run_times": ["r²SCAN ground state, with core levels and field gradients, in VASP, 2 runs (168 to 169 atoms): 931 to 1,044 s each on 16 vCPUs (AMD EPYC).", "single points with a core hole in r²SCAN, then LAK, then HSE06, in VASP, 2 runs (169 atoms): 3,611 to 4,644 s each on 16 vCPUs (AMD EPYC, Intel Xeon).", "LAK ground state, with core levels and field gradients, in VASP (169 atoms): 1,124 s on 16 vCPUs (AMD EPYC).", "HSE06 ground state, with core levels and field gradients, in VASP (169 atoms): 3,260 s on 16 vCPUs (Intel Xeon)."]}